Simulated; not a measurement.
{"series": "Capture at the (+2/+1) level of v_Ga in wurtzite GaN, alone and with a neighbouring defect", "what_changes": "the neighbour", "about": "These values are gathered from the members' own records, and the series may have further members that aren't given here. A pair of members is compared in the methods that have both. The methods disagree on it if two put it in opposite orders, each by more than any stated margin, and it's otherwise too close to tell if one is within that margin. Signs are counted likewise. A percentage is null where the mean size is within the margin. Agreement between methods doesn't show that they're right.", "quantities": [{"quantity": "the level above the valence band, in eV", "methods_and_checks": ["DFT, in supercells of 120 to 224 sites, with the screened hybrid HSE06, r²SCAN with 1/ε∞ of exact exchange (DD-r²SCAN), the middle-range hybrid HISS and plain r²SCAN. Each has its own band edges and its own curves, along the line between the two charges' minima. A small v is a vacancy. HSE06's levels passed their lab check, missing 55 measured ones, mostly in Si, Ge and GaN, by 0.13 eV on average (10% of the gap), while HISS's and r²SCAN's failed it. HSE06's differences within a host missed by 0.14 eV, nearly their own mean size, its only three in oxides were about 0.4 eV too shallow, and no gate oxide or silicon nitride was checked."], "members": [{"member": "v_Ga–v_N", "note": "Its own record has further notes.", "DD-r²SCAN": 1.09, "HISS": 1.23, "r²SCAN": 0.35}, {"member": "Be_Ga–v_Ga", "note": "Its own record has further notes. The search for starts, in HSE06 or r²SCAN, met a state well under its own lowest Be_Ga–v_Ga(+2), at this charge or another, in which the host had rearranged further or another defect had formed. That state wasn't taken as a start. The search for starts, in HSE06 or r²SCAN, met a state well under its own lowest Be_Ga–v_Ga(+1), at this charge or another, in which the host had rearranged further or another defect had formed. That state wasn't taken as a start.", "DD-r²SCAN": 0.88, "HISS": 1.05, "r²SCAN": 0.06}, {"member": "F_N–v_Ga", "note": "Its own record has further notes. It's outside the gap in r²SCAN.", "DD-r²SCAN": 0.8, "HISS": 1.0}, {"member": "Mg_Ga–v_Ga", "note": "Its own record has further notes. It's outside the gap in r²SCAN. The search for starts, in HSE06 or r²SCAN, met a state well under its own lowest Mg_Ga–v_Ga(+2), at this charge or another, in which the host had rearranged further or another defect had formed. That state wasn't taken as a start.", "DD-r²SCAN": 0.79, "HISS": 0.98, "r²SCAN": -0.05}, {"member": "Ca_Ga–v_Ga", "note": "Its own record has further notes. It's outside the gap in r²SCAN. The search for starts, in HSE06 or r²SCAN, met a state well under its own lowest Ca_Ga–v_Ga(+2), at this charge or another, in which the host had rearranged further or another defect had formed. That state wasn't taken as a start. The search for starts, in HSE06 or r²SCAN, met a state well under its own lowest Ca_Ga–v_Ga(+1), at this charge or another, in which the host had rearranged further or another defect had formed. That state wasn't taken as a start.", "DD-r²SCAN": 0.71, "HISS": 0.89, "r²SCAN": -0.13}, {"member": "Mn_Ga–v_Ga", "note": "Its own record has further notes. It's outside the gap in r²SCAN.", "DD-r²SCAN": 0.86, "HISS": 1.04, "r²SCAN": 0.0}, {"member": "Cd_Ga–v_Ga", "note": "Its own record has further notes. It's outside the gap in r²SCAN. The search for starts, in HSE06 or r²SCAN, met a state well under its own lowest Cd_Ga–v_Ga(+2), at this charge or another, in which the host had rearranged further or another defect had formed. That state wasn't taken as a start. The search for starts, in HSE06 or r²SCAN, met a state well under its own lowest Cd_Ga–v_Ga(+1), at this charge or another, in which the host had rearranged further or another defect had formed. That state wasn't taken as a start.", "DD-r²SCAN": 0.81, "HISS": 0.99, "r²SCAN": -0.03}]}, {"quantity": "the mean of the two charges' relaxation energies, in eV", "methods_and_checks": ["DFT, in supercells of 120 to 224 sites, with the screened hybrid HSE06, r²SCAN with 1/ε∞ of exact exchange (DD-r²SCAN), the middle-range hybrid HISS and plain r²SCAN. Each has its own band edges and its own curves, along the line between the two charges' minima. A small v is a vacancy. These missed their lab check: 20 in HSE06, mostly in GaN, were too large by 0.17 eV on average (53% of their mean), as an offset and not a factor, though changes within a host were good to 28%."], "members": [{"member": "v_Ga–v_N", "note": "Its own record has further notes.", "DD-r²SCAN": 0.6, "HISS": 0.72, "r²SCAN": 0.37}, {"member": "Be_Ga–v_Ga", "note": "Its own record has further notes. r²SCAN's rests on an extended curve.", "DD-r²SCAN": 0.71, "HISS": 0.77, "r²SCAN": 0.59}, {"member": "F_N–v_Ga", "note": "Its own record has further notes. In HSE06, DD-r²SCAN and HISS F_N–v_Ga(+1) changes its electronic state on the way to the conduction band, probably as its remaining hole hops to the carrier's atom.", "DD-r²SCAN": 0.6, "HISS": 0.73, "r²SCAN": 0.35}, {"member": "Mg_Ga–v_Ga", "note": "Its own record has further notes. HSE06's and r²SCAN's rest on an extended curve.", "DD-r²SCAN": 0.69, "HISS": 0.77, "r²SCAN": 0.46}, {"member": "Ca_Ga–v_Ga", "note": "Its own record has further notes. r²SCAN's rests on an extended curve.", "DD-r²SCAN": 0.7, "HISS": 0.79, "r²SCAN": 0.42}, {"member": "Mn_Ga–v_Ga", "note": "Its own record has further notes. In r²SCAN Mn_Ga–v_Ga(+1) changes its electronic state on the way to the conduction band, probably as its remaining hole hops to the carrier's atom.", "DD-r²SCAN": 0.67, "HISS": 0.75, "r²SCAN": 0.45}, {"member": "Cd_Ga–v_Ga", "note": "Its own record has further notes. r²SCAN's rests on an extended curve.", "DD-r²SCAN": 0.69, "HISS": 0.76, "r²SCAN": 0.46}]}, {"quantity": "the classical barrier to capturing an electron, in eV, where the level is in the gap and the curves give one under 2.5", "methods_and_checks": ["DFT, in supercells of 120 to 224 sites, with the screened hybrid HSE06, r²SCAN with 1/ε∞ of exact exchange (DD-r²SCAN), the middle-range hybrid HISS and plain r²SCAN. Each has its own band edges and its own curves, along the line between the two charges' minima. A small v is a vacancy. These missed their lab check: half of 16 in HSE06 were 0.12 to 2.3 eV where the measured activation energy is under 0.09, so a high one doesn't show that the real capture is slow."], "members": [{"member": "v_Ga–v_N", "note": "Its own record has further notes. HSE06's is 1.5 to over 2.5, by where the extension begins. DD-r²SCAN's, HISS's and r²SCAN's rest on an extended curve. In HSE06 the range of the electron's barrier includes an extension from a point at which two orbitals seem to mix, which tends to be too high."}, {"member": "Be_Ga–v_Ga", "note": "Its own record has further notes. HSE06's, DD-r²SCAN's and HISS's rest on an extended curve."}, {"member": "F_N–v_Ga", "note": "Its own record has further notes. HSE06's is 1.7 to over 2.5, by whether the extension is straight or follows the carrier's eigenvalue, whose 1.7 is usually the nearer. HISS's rests on an extended curve. In HSE06 and HISS F_N–v_Ga(+1) changes its electronic state on the way to the conduction band, probably as its remaining hole hops to the carrier's atom."}, {"member": "Mg_Ga–v_Ga", "note": "Its own record has further notes. HSE06's is 1.6 to over 2.5, by where the extension begins. DD-r²SCAN's and HISS's rest on an extended curve. In HSE06 the range of the electron's barrier includes an extension from a point at which two orbitals seem to mix, which tends to be too high."}, {"member": "Ca_Ga–v_Ga", "note": "Its own record has further notes. HSE06's is not found, as the level stops moving. DD-r²SCAN's and HISS's rest on an extended curve. In HSE06 the carrier moves to other atoms on the way to the conduction band, and the curves follow it."}, {"member": "Mn_Ga–v_Ga", "note": "Its own record has further notes. HSE06's is 1.6 to over 2.5, by where the extension begins. DD-r²SCAN's and HISS's rest on an extended curve. In HSE06 the range of the electron's barrier includes an extension from a point at which two orbitals seem to mix, which tends to be too high."}, {"member": "Cd_Ga–v_Ga", "note": "Its own record has further notes. HSE06's is 1.6 to over 2.5, by where the extension begins. DD-r²SCAN's and HISS's rest on an extended curve. In HSE06 the range of the electron's barrier includes an extension from a point at which two orbitals seem to mix, which tends to be too high."}]}, {"quantity": "the classical barrier to capturing a hole, in eV, where the level is in the gap and the curves give one under 2.5", "methods_and_checks": ["DFT, in supercells of 120 to 224 sites, with the screened hybrid HSE06, r²SCAN with 1/ε∞ of exact exchange (DD-r²SCAN), the middle-range hybrid HISS and plain r²SCAN. Each has its own band edges and its own curves, along the line between the two charges' minima. A small v is a vacancy. These missed their lab check: half of 16 in HSE06 were 0.12 to 2.3 eV where the measured activation energy is under 0.09, so a high one doesn't show that the real capture is slow."], "members": [{"member": "v_Ga–v_N", "note": "Its own record has further notes. HISS's rests on an extended curve. In HSE06 and DD-r²SCAN the carrier moves to other atoms on the way to the valence band, and the curves follow it.", "r²SCAN": 0.0}, {"member": "Be_Ga–v_Ga", "note": "Its own record has further notes. DD-r²SCAN's and r²SCAN's rest on an extended curve.", "DD-r²SCAN": 0.01, "HISS": 0.03}, {"member": "F_N–v_Ga", "note": "Its own record has further notes. DD-r²SCAN's rests on an extended curve.", "DD-r²SCAN": 0.01, "HISS": 0.02}, {"member": "Mg_Ga–v_Ga", "note": "Its own record has further notes. HSE06's and DD-r²SCAN's rest on an extended curve.", "DD-r²SCAN": 0.0, "HISS": 0.02}, {"member": "Ca_Ga–v_Ga", "note": "Its own record has further notes.", "DD-r²SCAN": 0.0, "HISS": 0.0}, {"member": "Mn_Ga–v_Ga", "note": "Its own record has further notes.", "DD-r²SCAN": 0.01, "HISS": 0.03}, {"member": "Cd_Ga–v_Ga", "note": "Its own record has further notes. DD-r²SCAN's rests on an extended curve.", "DD-r²SCAN": 0.0, "HISS": 0.02}]}]}